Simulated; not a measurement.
{"formula": "Y5Co2Si", "space_group": "I4/mcm", "property": "electric field gradients and quadrupole couplings", "method": {"name": "r²SCAN", "program": "dft", "known_error": "In our tests on 74 crystals, none a known magnet or with a U, 83 quadrupole couplings lay typically 10% from the measured ones, but small ones can be far off, and in four salts with nearly degenerate d orbitals Fe's Mössbauer splittings were mostly 1.6 to 3 times too large."}, "notes": ["The gradients are for atoms at rest. Vzz is the tensor's principal value of largest size. A coupling is the size of eQVzz/h, for the isotope's tabulated quadrupole moment Q (Stone, IAEA, INDC(NDS)-0833, 2021). A site's number counts its element's sites in the structure's order.", "The remaining notes are on the crystal's structure and ground state.", "r²SCAN puts the magnetic metals Cr, Fe and Co too low in energy beside many of their compounds, so one that has been made can seem unstable, most of all where that element is among its competing phases.", "r²SCAN can give a metal moments that are too large, or that the real one lacks, and can choose the wrong order."], "caution": "Some of these results are doubtful; see the notes after them.", "structure": {"cell": {"a": 7.419, "c": 13.709}, "sites": [["Y", "4c", 0, 0, 0], ["Y", "16l", 0.1701, 0.6701, 0.1419], ["Co", "8h", 0.393, 0.893, 0], ["Si", "4a", 0, 0, 0.25]], "relaxed_in": "r²SCAN", "starting_structure": "a calculated one from the Alexandria database"}, "values": {"sites": {"Y1": {"Vzz_1e21_V_per_m2": 6.78, "asymmetry": 0.35}, "Y2": {"Vzz_1e21_V_per_m2": -1.99, "asymmetry": 0.04}, "Co": {"Vzz_1e21_V_per_m2": 1.44, "asymmetry": 0.42, "Vzz_axis": "at right angles to c", "isotope": "59Co", "quadrupole_coupling_size_MHz": 14.6, "highest_NQR_line_MHz": 3.08}, "Si": {"Vzz_1e21_V_per_m2": 0.85, "asymmetry": 0.09}}}, "ground_state": {"method": "r²SCAN", "program": "dft", "energy_above_hull_meV_per_atom": 52, "magnetic_order": "antiferromagnetic"}, "notes_on_the_results": {"notes": ["By Löwdin's projections, Co's d orbitals hold 7.86 electrons, and dxy + dx²−y² − (dxz + dyz)/2 − dz² is +0.19, with z along the axis of Vzz. These counts move charge from anions to cations, so they compare only between sites with like neighbours, and to about 0.03 electron. A positive imbalance makes Vzz more positive, but uneven p orbitals, which aren't counted, often outweigh it.", "At Y1, Y2 and Si, a coarser mesh of k-points may change the gradient by up to a quarter, or by 0.04 × 10²¹ V/m² where it is small.", "The gradients are those of the magnetic state, whose order, uneven filling of the orbitals or slight distortion can give a site a gradient or an asymmetry that the structure's symmetry forbids. Where it makes a site's atoms differ, the largest is given. Vzz runs from −1.29 to +1.44 at Co. An NQR line leaves out the hyperfine field of that order, which would split it."]}, "run_times": {"this_property": ["r²SCAN single point with electric field gradients, 2 runs (32 atoms, spin-polarised): 80 s (72 k-points) and 92 s (128 k-points) on 16 vCPUs (AMD EPYC).", "r²SCAN single point (32 atoms, 128 k-points, spin-polarised): 2.3 min on 16 vCPUs (AMD EPYC).", "Together these used 83 vCPU-minutes."]}}